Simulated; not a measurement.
{"property": "core-level binding energies and their shifts (XPS)", "surface": "bare monoclinic ZrO₂(-111)", "species": "O (oxygen atom), adsorbed whole. It is bonded to 1 O and 2 Zr of the surface.", "structure_from": "r²SCAN+rVV10 in our DFT code relaxed it, after a search with a learned potential. It's the lowest structure found in which the adsorbate stays whole, and its reactions, which may lead lower, weren't searched for. In that functional it lies at -2.77 eV from the clean slab and the free adsorbate.", "series": ["Core levels after adsorption of single atoms on bare monoclinic ZrO₂(-111), changing the element", "Core levels after adsorption of OHx on bare monoclinic ZrO₂(-111), changing the number of H", "Core levels after adsorption of O on bare oxides, changing the oxide", "Core levels after adsorption of O on monoclinic ZrO₂(-111), changing how the surface is ended"], "slab": "The slab was cut from the bulk crystal, with 3 trilayers, of which the lowest is held. Its back is bare and relaxed. Here its cell has 73 O and 36 Zr in all, on 1.33 nm², which makes 0.75 of the added species per nm².", "definition": "A binding energy is the energy that takes one electron out of that atom's core shell, with the other electrons relaxed and the nuclei held, as in the main line of an X-ray photoelectron spectrum (XPS). It counts from the clean face's vacuum level, with the substrate's own lines held where they are on the clean face, as spectra are aligned in practice. A measured spectrum counts from the sample's Fermi level, and so lies several eV lower, so it's the distances between the lines here, the substrate's included, that compare with one. A shift is this line less the other, so that a positive one is a higher binding energy. Its initial-state part is the change in the depth of the shell's Kohn–Sham level without a hole, and its final-state part is the rest, which is negative where the hole is better screened. Satellites, multiplets and vibrations are left out.", "method": "Plane-wave PAW DFT in VASP 6.6.1, in r²SCAN, HSE06 and PBEsol, all on that one structure, with a cutoff of 450 eV, real-space projectors, Gaussian smearing of 0.05 eV, the Γ point, and the Coulomb kernel cut off across the vacuum. The PAW files are O and Zr_sv. Each energy is the difference of two self-consistent total energies, with and without the hole (ΔSCF). The hole is spherical and has no spin, and the rest of the core is frozen. The runs have no spin. The electron leaves the slab. Our own classical correction turns the thin slab, with a hole in every cell, into a thick solid with one hole. It treats the hole as a charge in a layered dielectric (after Komsa and Pasquarello, Phys. Rev. Lett. 110, 095505, 2013), whose permittivity is the slab's own answer to a field in r²SCAN. With a hole the bands' fillings are held, with few or no empty bands, so VASP's warnings of too few bands and of their order are expected. The energy is minimised until a step gains under 3 meV, or for at most 16 steps (twice, if those still gain over 30), in PBEsol from the ground state's orbitals, and then in each other functional from the last one's. That aims at the state which grows out of the ground state, though where the hole pulls an empty level down, electrons can drift into it. Charges are Bader's, from critic2, and count the hole's own. They're only a rough guide to a shift, since a hole makes its atom's basin swell, and the border between two atoms of one element moves easily. So a species' gain of Bader electrons overstates what the hole draws from the slab, most of all where its atom is bonded to the surface. A bond here is a distance within about 0.4 Å of the sum of two covalent radii.", "scale": "The calculation gives only differences, so each functional is made to match one measured line of each element, which no shift depends on: O 1s at 539.9 eV in H2O gas (as given by Ozaki et al., 2016); Zr 3d5/2 at 178.8 eV from the Fermi level in zirconium (as given by the X-Ray Data Booklet), with HSE06 made to match r²SCAN on ZrCl4 gas instead. ", "known_errors": "Our lab check was on OH, water and small molecules on oxides, half of them on TiO₂. r²SCAN missed 14 measured shifts between two lines of one element in one sample by 0.30 eV on average, or 11% of their mean size (HSE06 by 0.31 eV and PBEsol by 0.29 eV), and by 1.1 at most, and had the right sign in 14 of the 14 of 0.2 eV or more. It missed 4 distances between lines of unlike elements by 0.34 eV on average, or 0.16% (HSE06 by 0.26 eV and PBEsol by 0.53 eV), and by 0.5 at most. That met our own marks. It had no case like this one, with such a species on this sort of substrate, so these values' errors may be larger. A transition metal's own line in a compound is less sure: r²SCAN missed 6 measured shifts of Ti, Cr, Fe and Co between gases by 0.45 eV on average, or 18% (HSE06 by 0.30 eV). The scale of Zr is set in a metallic crystal, and carries over to other materials less well. On such scales r²SCAN's binding energies of gases were off from measurements by -0.1 to +0.1 eV for Sn, -1.2 to -0.3 eV for Ti, -1.1 to -0.3 eV for Cr, +0.3 to +0.4 eV for Fe and +0.2 to +0.9 eV for Co (at most 0.3%), and no other element was tested. A distance between such a line and another element's has that error too, and shifts between like compounds should be surer. On the molecules by which we chose the PAW files, r²SCAN's shifts differed on average from those of all-electron PySCF, whose whole core relaxes, by 0.03 eV for O (2%; 8 molecules; 0.05 eV in the final-state part alone) and 0.05 eV for Zr (2%; 4 molecules; 0.05 eV in the final-state part alone). In tests on a few insulators and semiconductors, a line moved by 0.03 eV on average and 0.16 at most with the holes twice as far apart, at the same coverage (21 holes, in PBEsol); by 0.03 eV on average and 0.10 at most with a thicker slab (9 holes, in PBEsol); by 0.01 eV on average and 0.08 at most with a finer k-mesh (15 holes, in PBEsol); by 0.03 eV on average and 0.13 at most with a cutoff of 600 eV and exact projectors (9 holes, in r²SCAN). Between our thin slabs of one compound, the distance of the substrate's own lines from each other varies by up to about 0.4 eV (0.7 in SrTiO₃). No shift of a surface species from a free molecule was checked against measurements, and such a one also has the error of the face's vacuum level. The lines are for this coverage, and include the field of the species in the other cells. In three PBEsol tests outside metals, a quarter of the coverage moved a line by 0.14 to 0.37 eV, or 14 to 27% of the species' change to the vacuum level. A line also depends on its structure: bonds 0.02 Å shorter moved one molecule's Hf 4f by 0.22 eV.", "substrate": {"about": "Its own lines are of a hole on one atom near the clean slab's middle, which is only 4 Å under its outermost atoms, moved by their initial-state shifts to the mean of that element's atoms there.", "binding_energy_eV": {"Zr 3d5/2": {"r²SCAN": 186.73, "HSE06": 186.76, "PBEsol": 186.43}, "O 1s": {"r²SCAN": 535.15, "HSE06": 535.18, "PBEsol": 535.34}}, "standard_deviation_of_those_atoms'_levels_in_r²SCAN_eV": {"Zr": 0.09, "O": 0.29}, "electronic_permittivity_in_the_slab's_middle_in_r²SCAN": 4.9, "change_of_the_vacuum_level_from_the_clean_face's_in_r²SCAN_eV": 0.08}, "lines": [{"line": "O 1s", "atom": "O1", "which_is": "O, bonded to O and 2 Zr of the surface", "atoms_like_it_with_itself": 1, "bond_lengths_ang": {"surface O": [1.48], "surface Zr": [2.21, 2.29]}, "height_over_the_clean_face's_outermost_heavy_atom_ang": 0.3, "doubt": "Its energy was slow to settle, probably as electrons drifted into a level that the hole pulls down. So every functional's value may include some or all of that transfer, and a measured line may be split, or lie higher. ", "binding_energy_eV": {"r²SCAN": 537.5, "HSE06": 537.7, "PBEsol": 537.59}, "shifts": [{"from": "the substrate's own line", "eV": {"r²SCAN": 2.35, "HSE06": 2.52, "PBEsol": 2.25}, "initial-state_part_in_r²SCAN_eV": 1.99, "final-state_part_in_r²SCAN_eV": 0.36}, {"from": "free H2O's O bonded to 2 H", "eV": {"r²SCAN": -2.4, "HSE06": -2.2, "PBEsol": -2.31}, "initial-state_part_in_r²SCAN_eV": 1.81, "final-state_part_in_r²SCAN_eV": -4.21}], "in_r²SCAN": {"bader_charge_without_and_with_the_hole_e": [-0.63, -0.36], "species'_gain_of_bader_electrons_with_the_hole": 0.73, "correction_for_the_hole's_images_already_included_eV": 2.19}}, {"line": "Zr 3d5/2", "atom": "Zr2", "which_is": "surface Zr bonded to 6 O, and to O of the species", "atoms_like_it_with_itself": 1, "bond_lengths_ang": {"O": [2.0, 2.06, 2.1, 2.24, 2.27, 2.29], "species O": [2.29]}, "height_over_the_clean_face's_outermost_heavy_atom_ang": -0.8, "binding_energy_eV": {"r²SCAN": 186.62, "HSE06": 186.66, "PBEsol": 186.32}, "shifts": [{"from": "the substrate's own line", "eV": {"r²SCAN": -0.11, "HSE06": -0.1, "PBEsol": -0.1}, "initial-state_part_in_r²SCAN_eV": -0.25, "final-state_part_in_r²SCAN_eV": 0.14}], "in_r²SCAN": {"bader_charge_without_and_with_the_hole_e": [2.63, 2.68], "correction_for_the_hole's_images_already_included_eV": 2.12}}, {"line": "Zr 3d5/2", "atom": "Zr3", "which_is": "surface Zr bonded to 6 O, and to O of the species", "atoms_like_it_with_itself": 1, "bond_lengths_ang": {"O": [2.04, 2.13, 2.14, 2.16, 2.17, 2.26], "species O": [2.21]}, "height_over_the_clean_face's_outermost_heavy_atom_ang": -1.4, "binding_energy_eV": {"r²SCAN": 186.96, "HSE06": 187.03, "PBEsol": 186.63}, "shifts": [{"from": "the substrate's own line", "eV": {"r²SCAN": 0.23, "HSE06": 0.27, "PBEsol": 0.21}, "initial-state_part_in_r²SCAN_eV": 0.13, "final-state_part_in_r²SCAN_eV": 0.1}], "in_r²SCAN": {"bader_charge_without_and_with_the_hole_e": [2.64, 2.68], "correction_for_the_hole's_images_already_included_eV": 2.08}}, {"line": "O 1s", "atom": "O4", "which_is": "surface O bonded to 3 Zr, and to O of the species", "atoms_like_it_with_itself": 1, "bond_lengths_ang": {"Zr": [2.26, 2.27, 2.29], "species O": [1.48]}, "height_over_the_clean_face's_outermost_heavy_atom_ang": -0.6, "doubt": "Its energy was slow to settle, probably as electrons drifted into a level that the hole pulls down. So every functional's value may include some or all of that transfer, and a measured line may be split, or lie higher. ", "binding_energy_eV": {"r²SCAN": 537.63, "HSE06": 537.67, "PBEsol": 537.79}, "shifts": [{"from": "the substrate's own line", "eV": {"r²SCAN": 2.48, "HSE06": 2.5, "PBEsol": 2.45}, "initial-state_part_in_r²SCAN_eV": 2.01, "final-state_part_in_r²SCAN_eV": 0.47}], "in_r²SCAN": {"bader_charge_without_and_with_the_hole_e": [-0.78, -0.46], "correction_for_the_hole's_images_already_included_eV": 2.16}}], "agreement_of_the_functionals": {"shifts_whose_sign_they_agree_on": 5, "shifts_whose_sign_they_disagree_on": 0, "their_mean_span": "0.12 eV, or 8% of the shifts' mean size"}, "clean_face's_top_atoms'_binding_energies_in_r²SCAN_eV": ["O bonded to 2 Zr, 0.0 Å deep: 534.21", "Zr bonded to 6 O, 1.4 Å deep: 186.75", "O bonded to 3 Zr, 0.4 Å deep: 534.88", "Zr bonded to 7 O, 1.4 Å deep: 186.50", "O bonded to 4 Zr, 2.1 Å deep: 535.05", "O bonded to 3 Zr, 0.9 Å deep: 534.73", "O bonded to 3 Zr, 2.5 Å deep: 534.99"], "structure": {"about": "In Å, with z along the outward normal. The atoms with lines are numbered, and the rest of the species and the slab's nearest atoms follow.", "cell_ang": [[11.97, 0.0, 0.0], [-4.981, 11.115, 0.0], [0.0, 0.0, 20.0]], "atoms": ["O1 0.00 0.00 0.00", "Zr2 1.69 1.07 -1.12", "Zr3 -1.40 -0.45 -1.65", "O4 0.67 -0.97 -0.90", "O 3.24 0.15 -0.26", "O -3.32 -1.01 -1.21", "O 2.62 0.22 -2.75", "O 3.00 2.71 -1.21", "O -2.56 1.33 -1.48", "O -0.16 1.09 -2.44", "O -1.78 -0.58 -3.77", "O -0.93 -2.50 -2.18", "O 0.56 2.96 -0.73", "Zr 1.14 -3.12 -1.46", "O 3.13 -2.43 -1.36", "Zr 4.29 -0.70 -1.69", "Zr -0.63 -2.42 -4.31", "Zr -4.58 0.74 -1.45", "Zr -0.46 1.04 -4.56", "Zr 1.76 4.48 -1.45", "Zr -1.31 2.98 -1.72", "O 1.14 -3.34 -3.43", "O 0.66 -0.84 -4.49"]}, "run_times": ["the ground state of a slab in VASP, in PBEsol and then r²SCAN and then HSE06, with its answer to a field (109 atoms): 2,212 s on 16 vCPUs (AMD EPYC).", "a core hole of a slab in VASP, in PBEsol and then r²SCAN and then HSE06, 4 runs (109 atoms): 1,846 to 2,508 s each on 16 vCPUs (AMD EPYC, Intel Xeon)."]}